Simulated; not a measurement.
{"formula": "FeH2P3O10", "space_group": "P2_1/c", "property": "band gap and magnetic moments under pressure", "method": {"name": "r²SCAN+U (U = 2.5 eV on Fe), from cells of slightly less and more volume with the shape and atoms relaxed, at 0 K", "program": "dft", "known_error": "In our tests of r²SCAN on nine mostly stiff crystals without moments, the gap's dE/d ln V was on average 1.0 eV from the measured one and its dE/dP 7 meV per GPa, though a soft crystal's error per GPa can be many times that, and those tests say nothing of a magnet's slopes."}, "notes": ["The remaining notes are on the crystal's structure and ground state.", "In our tests on oxides, the gap in r²SCAN with a U missed measured ones by 0.5 eV on average, and was about as often too wide as too narrow.", "r²SCAN+U can choose the wrong magnetic order, or give one to a crystal that really has none."], "caution": "Some of these results are doubtful; see the notes after them.", "values": {"gap_slope_with_pressure_meV_per_GPa": 15.6, "gap_slope_with_log_volume_eV": -0.49, "least_direct_gap_slope_with_log_volume_eV": -0.5, "log_moment_slope_with_log_volume": 0.0, "hydrostatic_bulk_modulus_GPa": 31.5}, "structure": {"cell": {"a": 7.408, "b": 8.845, "c": 12.386, "beta": 112.93}, "sites": [["Fe", "4e", 0.2516, 0.0687, 0.2065], ["H", "4e", 0.2211, 0.1426, 0.4419], ["H", "4e", 0.2426, 0.6779, 0.8876], ["P", "4e", 0.1441, 0.108, 0.7917], ["P", "4e", 0.2084, 0.62, 0.4765], ["P", "4e", 0.352, 0.1077, 0.6325], ["O", "4e", 0.0098, 0.1424, 0.0755], ["O", "4e", 0.0716, 0.5742, 0.7528], ["O", "4e", 0.2002, 0.2282, 0.3149], ["O", "4e", 0.2044, 0.0831, 0.5048], ["O", "4e", 0.2281, 0.0392, 0.7032], ["O", "4e", 0.2594, 0.0201, 0.9093], ["O", "4e", 0.3018, 0.5827, 0.6043], ["O", "4e", 0.3184, 0.7417, 0.9547], ["O", "4e", 0.3973, 0.2288, 0.1654], ["O", "4e", 0.4711, 0.5087, 0.8409]], "relaxed_in": "r²SCAN+U (U = 2.5 eV on Fe)", "starting_structure": "a calculated one from the Materials Project"}, "ground_state": {"method": "r²SCAN+U", "program": "dft", "energy_above_hull_meV_per_atom": 0, "band_gap_eV": 3.22, "magnetic_order": "antiferromagnetic"}, "notes_on_the_results": {"notes": ["With 2% less and more volume (steps of 0.02 in ln V), and the shape and atoms relaxed, in the same magnetic order, the pressure changes by +0.69 and −0.57 GPa, which is a bulk modulus of 31.5 GPa. Each 1% of volume changes a by 0.35%, b by 0.21% and c by 0.28%, and the angles too.", "The r²SCAN+U gap changes by +9 meV when squeezed and by −10 meV when stretched, so dE/d ln V is −0.49 eV and dE/dP is 15.6 meV per GPa.", "The gap stays direct, so the least direct gap has nearly the same slope.", "The integral of the spin density's size, which is 0.31 μB per atom, changes by 0.00% when squeezed and by 0.00% when stretched, so d ln m/d ln V is 0.00.", "A slope of under 1 eV in the volume is within the method's error, so even its sign is unsure."]}, "run_times": {"this_property": ["r²SCAN+U relaxation in a fixed cell, 9 runs (64 atoms, 60 k-points, spin-polarised): from 2.9 min (5 steps) to 7.0 min (8 steps) on 16 vCPUs, summing to 38 min.", "r²SCAN+U single point with band energies, 3 runs (64 atoms, 60 k-points, spin-polarised): from 73 s (bands at 23 k-points) to 1.7 min (bands at 22 k-points) on 16 vCPUs (AMD EPYC), summing to 4.6 min.", "Together these used 11 vCPU-hours."]}}